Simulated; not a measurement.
{"material": "amorphous SiO₂/largely crystalline HfO₂ with an oxide layer of 50% Dy and 50% Ge", "family": "dipole layers between amorphous silica and largely crystalline hafnia", "design": {"dopant": "Ge", "codopant": "Dy", "share": 50}, "added_cations_1e14_per_cm2": {"Dy": 3.63, "Ge": 3.63}, "method": "Learned potentials made this structure. NEP89 quenched the two films, and PET-MAD relaxed them, and then, with every mass set to 25 u, melted the middle of the stack at 5000 K, held it at 3200 K for 4.5 ps, cooled it to 1400 K in 9 ps and then to 100 K, and relaxed it. r²SCAN in our DFT code at 500 eV (PAW, Γ point, dipole correction) then relaxed it for up to 12 steps, towards 0.12 eV/Å. Atoms tagged 0 stayed where the potentials put them, and those tagged 2 moved as one body. The undoped stacks' and crystalline oxides' values were calculated beforehand in our DFT code, with the same PAW files. A threshold shift is the vacuum step of a blank, which is the same stack with a layer of HfO₂, less this stack's. The learned potential is poor for open 4f shells, so it melted Y in place of Dy, and only the DFT relaxation tells the two apart. There Dy is trivalent, with its 4f electrons held in the core, so their levels are left out of the gap.", "check_against_measurements": "This method missed its check: for six elements, differences between mean shifts were 0.32 V off, where 0.25 was allowed and predicting no change gives 0.44. That supports a large change's direction, and not its size. The other quantities are unchecked. Measured with Dy alone, in other stacks: about −0.25 V from a 1 nm cap, of which an unknown share reached the interface (Van Elshocht et al., Journal of Vacuum Science and Technology B 27, 209, 2009). No measured shift was compared for Ge.", "limits": "There is no silicon channel, gate metal or fixed charge, and the layer was put at the interface by hand. The potentials have no explicit long-range electrostatics. PET-MAD's energies favour large dipoles more than r²SCAN's do, so it probably exaggerates differences between layers. The slab's free faces can set its gap. The melt's height is fixed by an assumed volume for each oxide, which the added thickness mostly repeats.", "note": "This is one small glass. Its step scatters from glass to glass by 0.6 to 1.2 V, depending on the layer, so only the mean of many is a prediction. A state's shares are as our DFT code divides it among the atoms, and another division would give other shares.", "caution": "Some of these results are doubtful; see the notes after them.", "zero_of_the_shifts": "The blank only adds HfO₂ to HfO₂, which should shift nothing, yet its vacuum step lies 0.26 ± 0.05 V from that of the stack with no layer, for an unknown cause. So the zero of these shifts is unsure by about that much, and those from the blank were mostly more negative than the measured ones. This layer's mean shift is negative from the blank and positive from the stack with no layer, so the calculation doesn't show which way it moves a threshold.", "threshold_shift_of_all_cells_V": {"mean": -0.188, "standard_error": 0.068, "cells": 127, "mean_from_the_stack_with_no_layer": 0.074}, "r2SCAN": {"vacuum_step_hafnia_less_silica_eV": -0.99, "slab_gap_eV": 4.143, "highest_filled_state_shares": {"O": 0.95, "Si": 0.01, "Hf": 0.03, "Ge": 0.0, "Dy": 0.01}, "lowest_empty_state_shares": {"O": 0.41, "Si": 0.0, "Hf": 0.58, "Ge": 0.0, "Dy": 0.0}, "threshold_shift_V": -0.438, "largest_force_left_eV_per_angstrom": 0.038, "dopants": {"Dy": {"effective_coordination_number": 5.25, "oxygen_bond_angstrom": 2.271, "share_of_its_oxygens_on_Si": 0.4, "share_of_its_oxygens_on_Hf": 0.7}, "Ge": {"effective_coordination_number": 3.98, "oxygen_bond_angstrom": 1.76, "share_of_its_oxygens_on_Si": 0.33, "share_of_its_oxygens_on_Hf": 0.47}}, "Si_O_Si_bridges": 40, "oxygens_on_one_Si": 16, "O_O_bonds": 0}, "structure_from_the_learned_potentials": {"cell_angstrom": [10.5, 10.5, 29.0], "elements": "O Si Si Si O O O Si O O O Si Si O Si O Si Si Si O Si O O Si O O O Si Si O O O O O Si O O Si O O Si O O O O Si O O Si O O O O Si O Si O O O Si Si O O Si O O O O O O O O O O O O O O O Hf O O O Hf O O O Hf O O Hf O Hf O O O O Hf O O O Hf O O Hf O O Hf Hf Hf O O O Hf O Hf O O O O O Hf Hf Hf Hf O O O Hf Hf O O Hf O O O Hf Hf Hf O Hf O O O Ge O O O O O Ge Dy O Dy O Dy O O Ge O O O O Dy Ge O", "tags": "0011110000011011100100011010011000111010011111001101010011111000110111101221211111121212122121112112222112212112212122121212211112221222112122211111111111111111111111", "positions_angstrom": [[3.377, 3.662, 5.849], [4.443, 4.417, 6.833], [8.116, 3.457, 9.896], [2.574, 1.965, 13.638], [0.4, 9.721, 12.361], [0.729, 10.265, 14.99], [4.053, 10.207, 8.298], [3.452, 9.07, 7.295], [10.32, 10.194, 5.662], [0.429, 7.787, 6.946], [9.6, 4.135, 7.16], [4.053, 7.169, 17.486], [4.85, 0.221, 9.639], [0.727, 4.237, 5.205], [7.428, 7.374, 12.033], [4.924, 1.867, 9.685], [9.842, 7.14, 10.474], [1.226, 7.245, 8.294], [0.24, 4.218, 8.279], [2.985, 5.996, 17.936], [5.361, 7.169, 6.777], [0.87, 9.965, 8.117], [9.397, 2.346, 5.172], [7.424, 10.15, 13.054], [0.797, 1.316, 9.92], [4.699, 8.564, 6.39], [7.986, 1.899, 9.638], [9.644, 3.925, 5.573], [10.428, 0.563, 8.792], [7.502, 6.467, 13.389], [9.171, 10.24, 9.44], [4.219, 6.012, 6.71], [7.773, 5.666, 7.805], [6.551, 6.678, 5.785], [1.246, 2.264, 11.144], [4.742, 4.309, 10.93], [9.709, 3.77, 9.458], [0.819, 9.331, 6.617], [3.46, 3.26, 13.238], [2.749, 7.837, 8.132], [1.814, 3.294, 6.052], [8.825, 7.289, 9.208], [2.074, 1.302, 12.195], [3.566, 0.77, 14.264], [8.997, 7.805, 11.704], [7.29, 6.728, 9.001], [6.019, 4.172, 6.44], [0.948, 5.666, 8.39], [7.827, 0.381, 10.103], [6.439, 10.246, 9.568], [9.992, 1.498, 7.539], [6.374, 0.585, 13.86], [1.41, 1.772, 5.641], [5.091, 3.48, 9.576], [2.364, 9.515, 6.166], [7.235, 5.285, 6.295], [6.658, 3.944, 9.32], [2.224, 3.472, 10.677], [0.753, 7.78, 9.85], [9.71, 4.39, 11.939], [10.333, 9.526, 13.83], [4.112, 3.984, 8.357], [5.928, 7.349, 8.305], [10.37, 1.303, 5.958], [10.233, 5.674, 11.036], [2.831, 8.277, 13.645], [1.483, 3.366, 7.65], [7.885, 0.399, 11.709], [4.071, 10.089, 10.876], [8.201, 4.015, 11.411], [6.849, 6.715, 10.633], [8.346, 4.826, 5.179], [4.028, 0.615, 19.157], [3.428, 5.237, 22.011], [10.427, 10.486, 22.008], [0.062, 5.203, 18.696], [6.926, 7.764, 21.821], [3.6, 8.638, 18.075], [4.982, 10.125, 16.182], [3.141, 9.452, 20.011], [5.319, 9.002, 19.941], [1.293, 8.865, 19.639], [6.957, 4.461, 16.124], [10.428, 3.763, 23.396], [1.826, 5.988, 15.164], [8.676, 2.469, 23.768], [8.498, 6.516, 20.116], [1.677, 1.1, 22.29], [1.827, 6.34, 20.272], [5.176, 7.722, 23.776], [3.428, 3.762, 23.393], [5.116, 6.162, 20.219], [5.179, 1.099, 22.29], [4.018, 7.474, 15.905], [9.883, 10.399, 17.277], [1.942, 3.605, 19.84], [3.426, 2.51, 21.807], [5.57, 10.133, 18.173], [0.367, 1.898, 18.42], [1.681, 4.909, 23.827], [3.427, 10.484, 22.005], [8.677, 6.355, 22.308], [1.676, 2.469, 23.761], [0.095, 7.433, 17.471], [9.29, 6.442, 14.506], [8.678, 10.166, 23.824], [10.428, 5.239, 22.015], [6.028, 3.113, 17.621], [10.426, 9.019, 23.403], [0.501, 1.522, 16.255], [1.773, 0.75, 20.169], [5.177, 2.468, 23.762], [10.42, 2.514, 21.809], [9.002, 8.638, 17.231], [5.178, 4.908, 23.826], [10.372, 0.059, 19.357], [10.418, 7.766, 21.822], [8.675, 7.723, 23.783], [6.517, 1.316, 18.124], [6.926, 2.512, 21.808], [8.737, 9.938, 13.995], [8.677, 1.102, 22.293], [6.637, 7.431, 19.635], [5.18, 6.351, 22.304], [6.929, 3.761, 23.396], [9.268, 8.81, 19.259], [8.995, 1.183, 20.195], [5.577, 6.678, 17.769], [2.528, 2.081, 18.603], [3.427, 9.017, 23.4], [6.929, 5.237, 22.013], [1.678, 10.164, 23.821], [0.002, 7.126, 19.535], [5.176, 10.164, 23.822], [1.675, 7.723, 23.775], [8.679, 4.91, 23.828], [1.16, 5.288, 16.943], [3.31, 5.014, 19.79], [6.928, 9.017, 23.402], [9.731, 5.186, 16.107], [1.678, 6.352, 22.304], [6.928, 10.484, 22.008], [3.425, 7.762, 21.819], [7.08, 8.769, 18.048], [8.589, 3.943, 16.617], [8.064, 7.418, 15.84], [1.376, 2.288, 14.602], [5.241, 2.435, 15.91], [2.257, 0.697, 17.051], [6.712, 8.75, 12.568], [3.009, 6.508, 13.961], [6.076, 6.416, 15.37], [4.607, 5.845, 13.958], [9.928, 3.356, 19.73], [10.435, 7.96, 14.273], [2.335, 9.222, 11.729], [2.538, 5.859, 12.298], [1.721, 3.412, 17.028], [3.27, 4.333, 11.851], [4.33, 3.494, 18.642], [8.036, 3.67, 18.291], [0.032, 2.986, 11.897], [9.728, 4.855, 13.444], [2.774, 9.456, 15.737], [5.176, 0.961, 15.046], [9.237, 2.481, 16.005]]}, "structure_after_r2SCAN": {"cell_angstrom": [10.5, 10.5, 29.0], "elements": "O Si Si Si O O O Si O O O Si Si O Si O Si Si Si O Si O O Si O O O Si Si O O O O O Si O O Si O O Si O O O O Si O O Si O O O O Si O Si O O O Si Si O O Si O O O O O O O O O O O O O O O Hf O O O Hf O O O Hf O O Hf O Hf O O O O Hf O O O Hf O O Hf O O Hf Hf Hf O O O Hf O Hf O O O O O Hf Hf Hf Hf O O O Hf Hf O O Hf O O O Hf Hf Hf O Hf O O O Ge O O O O O Ge Dy O Dy O Dy O O Ge O O O O Dy Ge O", "tags": "0011110000011011100100011010011000111010011111001101010011111000110111101221211111121212122121112112222112212112212122121212211112221222112122211111111111111111111111", "positions_angstrom": [[3.377, 3.662, 5.849], [4.443, 4.417, 6.833], [8.108, 3.43, 9.872], [2.582, 1.861, 13.584], [0.404, 9.61, 12.282], [0.759, 10.178, 14.884], [4.053, 10.207, 8.298], [3.452, 9.07, 7.295], [10.32, 10.194, 5.662], [0.429, 7.787, 6.946], [9.6, 4.135, 7.16], [4.015, 7.005, 17.347], [4.853, 0.208, 9.638], [0.727, 4.237, 5.205], [7.421, 7.311, 12.012], [4.927, 1.849, 9.678], [9.835, 7.124, 10.458], [1.226, 7.245, 8.294], [0.24, 4.218, 8.279], [2.951, 5.835, 17.801], [5.361, 7.169, 6.777], [0.87, 9.965, 8.117], [9.397, 2.346, 5.172], [7.434, 10.088, 13.019], [0.81, 1.312, 9.89], [4.699, 8.564, 6.39], [7.989, 1.873, 9.624], [9.644, 3.925, 5.573], [10.428, 0.563, 8.792], [7.484, 6.366, 13.331], [9.175, 10.222, 9.42], [4.219, 6.012, 6.71], [7.773, 5.666, 7.805], [6.551, 6.678, 5.785], [1.274, 2.229, 11.122], [4.767, 4.28, 10.928], [9.702, 3.754, 9.442], [0.819, 9.331, 6.617], [3.501, 3.137, 13.196], [2.749, 7.837, 8.132], [1.814, 3.294, 6.052], [8.82, 7.31, 9.193], [2.06, 1.216, 12.147], [3.556, 0.649, 14.198], [8.986, 7.756, 11.7], [7.293, 6.729, 8.988], [6.019, 4.172, 6.44], [0.948, 5.666, 8.39], [7.826, 0.355, 10.076], [6.437, 10.224, 9.54], [9.992, 1.498, 7.539], [6.397, 0.524, 13.833], [1.41, 1.772, 5.641], [5.093, 3.46, 9.567], [2.364, 9.515, 6.166], [7.235, 5.285, 6.295], [6.657, 3.915, 9.288], [2.272, 3.413, 10.667], [0.754, 7.771, 9.848], [9.723, 4.349, 11.885], [10.342, 9.434, 13.755], [4.112, 3.984, 8.357], [5.928, 7.349, 8.305], [10.37, 1.303, 5.958], [10.229, 5.652, 10.991], [2.806, 8.192, 13.552], [1.483, 3.366, 7.65], [7.882, 0.346, 11.679], [4.082, 10.065, 10.869], [8.203, 3.986, 11.384], [6.851, 6.674, 10.604], [8.346, 4.826, 5.179], [4.007, 0.438, 19.079], [3.372, 5.038, 21.874], [10.371, 10.287, 21.871], [0.045, 5.047, 18.57], [6.871, 7.566, 21.684], [3.564, 8.476, 17.932], [4.969, 9.996, 16.09], [3.102, 9.263, 19.894], [5.252, 8.802, 19.827], [1.254, 8.689, 19.52], [6.918, 4.311, 16.012], [10.372, 3.564, 23.26], [1.783, 5.89, 15.069], [8.62, 2.27, 23.632], [8.452, 6.343, 19.981], [1.621, 0.901, 22.154], [1.781, 6.163, 20.139], [5.121, 7.523, 23.64], [3.372, 3.563, 23.257], [5.07, 5.967, 20.082], [5.123, 0.9, 22.154], [3.988, 7.313, 15.763], [9.864, 10.248, 17.151], [1.888, 3.436, 19.737], [3.37, 2.312, 21.671], [5.541, 9.976, 18.08], [0.342, 1.736, 18.319], [1.625, 4.711, 23.691], [3.371, 10.285, 21.868], [8.621, 6.156, 22.171], [1.621, 2.27, 23.625], [0.048, 7.287, 17.344], [9.279, 6.357, 14.461], [8.622, 9.967, 23.688], [10.372, 5.04, 21.879], [6.004, 2.973, 17.551], [10.37, 8.82, 23.267], [0.492, 1.401, 16.161], [1.735, 0.568, 20.046], [5.122, 2.269, 23.626], [10.364, 2.316, 21.673], [8.967, 8.505, 17.126], [5.122, 4.71, 23.69], [10.335, -0.103, 19.245], [10.362, 7.567, 21.685], [8.619, 7.524, 23.646], [6.473, 1.168, 18.016], [6.87, 2.314, 21.672], [8.754, 9.864, 13.939], [8.621, 0.903, 22.157], [6.588, 7.252, 19.506], [5.124, 6.152, 22.168], [6.873, 3.562, 23.259], [9.231, 8.652, 19.139], [8.948, 1.003, 20.062], [5.538, 6.513, 17.628], [2.515, 1.912, 18.523], [3.372, 8.819, 23.263], [6.874, 5.039, 21.876], [1.623, 9.966, 23.685], [-0.042, 6.956, 19.406], [5.12, 9.965, 23.686], [1.619, 7.524, 23.638], [8.623, 4.712, 23.692], [1.133, 5.121, 16.823], [3.262, 4.846, 19.665], [6.872, 8.818, 23.266], [9.688, 5.051, 16.022], [1.622, 6.153, 22.168], [6.872, 10.285, 21.871], [3.369, 7.563, 21.683], [7.035, 8.615, 17.953], [8.55, 3.799, 16.502], [8.002, 7.28, 15.757], [1.38, 2.206, 14.531], [5.184, 2.318, 15.854], [2.246, 0.558, 16.962], [6.713, 8.686, 12.554], [2.977, 6.428, 13.885], [6.046, 6.238, 15.25], [4.568, 5.74, 13.779], [9.918, 3.198, 19.613], [10.416, 7.883, 14.245], [2.338, 9.113, 11.636], [2.456, 5.751, 12.254], [1.687, 3.257, 16.931], [3.305, 4.272, 11.863], [4.289, 3.32, 18.551], [8.019, 3.522, 18.18], [0.048, 2.951, 11.849], [9.744, 4.797, 13.393], [2.765, 9.332, 15.638], [5.155, 0.853, 14.98], [9.223, 2.347, 15.895]]}, "notes_on_the_results": {"known_limit": "Where our DFT code holds a lanthanide's 4f shell in the core, it uses pslibrary's PAW files with an added f projector. That projector was set by agreement with VASP, so a repeat in VASP isn't wholly independent. "}, "run_times": ["melt and quench of 2 cells with the learned potential PET-MAD, 64 runs (166 atoms): 1,964 to 5,375 s each on 4 vCPUs (AMD EPYC, Intel Xeon).", "r²SCAN relaxation in our DFT code, 128 runs (166 atoms): 105 to 1,311 s each on 16 vCPUs (AMD EPYC, Intel Xeon).", "HSE06 single point in our DFT code, 4 runs (166 atoms): 472 to 553 s each on 16 vCPUs (AMD EPYC)."]}